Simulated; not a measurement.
{"material": "GaN with In on 8.33% of the cation sites, as a (0001) film at +2% biaxial strain", "series": ["GaN with 4 X on cation sites, in a cell of 48 formula units, as a film at +2% strain: the element X changes", "GaN with 4 In on cation sites, in a cell of 48 formula units, as a film: the strain changes", "GaN with n In on cation sites, in a cell of 48 formula units, as a film at +2% strain: the number n changes"], "method": "Plane-wave PAW DFT in our DFT code, with static nuclei, in a neutral periodic cell of 48 formula units, Ga44In4N48. Structures were searched with the learned potential PET-MAD, which also proposed the steps, and relaxed on r²SCAN+rVV10's forces at the k-point (¼, ¼, ¼). Values in r²SCAN, PBEsol and LDA are each relaxed again in that functional, on its own lattice, and HSE06's are single points on the r²SCAN+rVV10 structures. Energies, gaps and charges are taken on four k-points that include Γ, after a search for lower electronic states, which also tries spin in the main method, and in the others if the gap is narrow. A gap is between the last filled and the first empty level there, a defect's included. The smooth cutoff is centred at 570 eV, or 510 eV in HSE06. The film is a bulk cell with no surfaces, whose plane is held at this strain from the same composition's stress-free wurtzite phase (positive is tensile). Its height is free. The cations are in one fixed quasi-random arrangement. Coordinations are Hoppe's effective ones, with their weighted bond lengths. The layered structure is the wurtzite's own cell, relaxed with each column's mean buckling held at zero, so it needn't be a minimum. Two cells' levels are lined up by the mean electrostatic potential at their N atoms. There is no vibrational, surface or interface energy.", "known_errors": ["The checks against measurements give mean differences, for r²SCAN+rVV10 unless another method is named. Our marks were set beforehand. A value's is in brackets, and changes between compositions or stresses have to be within 50% of their size, with 80% going the right way.", "The lattice constant a, against AlScN and GaScN films: 0.8% off on 13 values (mark 1%); the changes are 31% off; 9 of 9 go the right way. This met our marks.", "The ratio c/a, against AlScN, AlBN, GaScN and ZnMgO films: 0.9% off on 20 values (mark 1.5%); the changes are 33% off; 12 of 12 go the right way. This met our marks.", "The HSE06 gap, against AlScN, AlBN, AlYN and ZnMgO films: 12% off on 13 values (mark 10%); the changes are 39% off; 7 of 8 go the right way. This missed our marks.", "The dopant's share past which rock salt is lower than wurtzite, against where it first appears in films: 33% off on 4 values (mark 25%). This missed our marks. It's 49% against 35 to 40% in AlScN, 37% against 58% in ZnMgO, and 19% against 30% in AlCrN.", "Other dopants weren't checked, nor the effects of vacancies or strain.", "VASP's r²SCAN+rVV10 differs by 1% on 7 energies (of 339 meV per formula unit on average).", "In undoped crystals, on 33 energies (of 350 meV per formula unit on average), the differences from the RPA are 3% for r²SCAN+rVV10, 5% for r²SCAN, 9% for PBEsol, 6% for LDA and 4% for HSE06.", "A doped cell's stress-free phases are searched twice, the second time harder. So a lower form may remain.", "Another quasi-random arrangement of the dopants changed 36 energies between phases by 5% on average, and 27 meV per formula unit at most."], "energy_over_the_wurtzite_phase_meV_per_formula_unit": {"layered hexagonal (held flat)": {"r²SCAN+rVV10": 470.7, "r²SCAN": 469.8, "PBEsol": 450.4, "LDA": 471.0, "HSE06": 476.3, "methods_agree_on_the_sign": "yes"}}, "lowest_of_these": {"r²SCAN+rVV10": "wurtzite", "r²SCAN": "wurtzite", "PBEsol": "wurtzite", "LDA": "wurtzite", "HSE06": "wurtzite"}, "changes": {"from": "GaN with In on 8.33% of the cation sites, as a (0001) film at 0% biaxial strain", "the layered hexagonal (held flat) phase's energy over the wurtzite phase's, in meV per formula unit": {"r²SCAN+rVV10": -97.5, "r²SCAN": -88.3, "PBEsol": -91.6, "LDA": -99.0, "HSE06": -90.0, "methods_agree_on_the_sign": "yes"}, "the wurtzite phase's gap, in eV": {"r²SCAN+rVV10": -0.21, "r²SCAN": -0.22, "PBEsol": -0.2, "LDA": -0.19, "HSE06": -0.23, "methods_agree_on_the_sign": "yes"}, "the wurtzite phase's last filled and first empty levels, in eV": {"HSE06": [0.06, -0.17]}}, "phases": {"wurtzite": {"search": "PET-MAD relaxed 17 starts, of which 17 kept this phase, and r²SCAN+rVV10 refined 1.", "r²SCAN+rVV10": {"a_A": 3.271, "c_A": 5.163, "c_over_a": 1.579, "mean_u": 0.3821, "least_and_most_buckling_of_a_column_A": [0.52, 0.64], "volume_per_cation_site_A3": 23.92, "by_element": {"Ga": {"coordination": 4.0, "bond_A": 1.968, "bader_charge_e": 1.66}, "In": {"coordination": 4.0, "bond_A": 2.134, "bader_charge_e": 1.57}, "N": {"coordination": 3.9, "bond_A": 1.976, "bader_charge_e": -1.65}}, "mean_stress_in_the_plane_GPa": 7.9}, "r²SCAN": {"a_A": 3.279, "c_A": 5.175}, "PBEsol": {"a_A": 3.276, "c_A": 5.175}, "LDA": {"a_A": 3.245, "c_A": 5.129}, "gap_eV": {"r²SCAN+rVV10": 1.84, "r²SCAN": 1.83, "PBEsol": 1.4, "LDA": 1.63, "HSE06": 2.7}}, "layered hexagonal (held flat)": {"r²SCAN+rVV10": {"a_A": 3.271, "c_A": 4.904, "c_over_a": 1.499, "mean_u": 0.5, "least_and_most_buckling_of_a_column_A": [0.0, 0.0], "volume_per_cation_site_A3": 22.72, "by_element": {"Ga": {"coordination": 3.2, "bond_A": 1.885, "bader_charge_e": 1.7}, "In": {"coordination": 3.9, "bond_A": 2.101, "bader_charge_e": 1.65}, "N": {"coordination": 3.1, "bond_A": 1.893, "bader_charge_e": -1.7}}, "mean_stress_in_the_plane_GPa": -8.3}, "r²SCAN": {"a_A": 3.279, "c_A": 4.951}, "PBEsol": {"a_A": 3.276, "c_A": 4.924}, "LDA": {"a_A": 3.245, "c_A": 4.872}, "gap_eV": {"r²SCAN+rVV10": 1.89, "r²SCAN": 1.85, "PBEsol": 1.42, "LDA": 1.69, "HSE06": 2.73}, "last_filled_and_first_empty_levels'_shifts_from_the_wurtzite_phase_eV": {"HSE06": [0.27, 0.3]}}}, "r²SCAN+rVV10_structure_of_the_wurtzite_phase": {"cell_A": [[9.813, 0.0, 0.0], [0.0, 11.331, 0.0], [0.0, 0.0, 10.327]], "fractional_positions": {"Ga": "0.9994 0.0013 0.9999; 0.1656 0.2501 0.9997; 0.0008 0.1666 0.2502; 0.1623 0.4158 0.2473; 0.9963 0.9998 0.5001; 0.1627 0.2510 0.5003; 0.9999 0.1669 0.7496; 0.1626 0.4173 0.7535; 0.9988 0.5004 0.0001; 0.1651 0.7498 0.0003; 0.0019 0.6669 0.2503; 0.1628 0.9161 0.2469; 0.9960 0.4990 0.5002; 0.1621 0.7517 0.5001; 0.0004 0.6662 0.7497; 0.1638 0.9165 0.7538; 0.3326 0.0002 0.0011; 0.5005 0.2477 0.0033; 0.3311 0.1692 0.2477; 0.5027 0.4118 0.2482; 0.5041 0.2470 0.4970; 0.3316 0.1643 0.7529; 0.3318 0.5009 0.0049; 0.4981 0.7514 0.9970; 0.3304 0.6720 0.2480; 0.5006 0.9188 0.2471; 0.5029 0.7520 0.5039; 0.3296 0.6705 0.7530; 0.5010 0.9169 0.7534; 0.6679 0.0001 0.9999; 0.8338 0.2492 0.9998; 0.6685 0.1648 0.2498; 0.8355 0.4125 0.2500; 0.6713 0.9985 0.4998; 0.8337 0.2489 0.4999; 0.6682 0.1626 0.7497; 0.8369 0.4160 0.7505; 0.6688 0.4978 0.0006; 0.8367 0.7519 0.9974; 0.8364 0.9192 0.2497; 0.6737 0.4991 0.5011; 0.8351 0.7506 0.5032; 0.6697 0.6690 0.7510; 0.8349 0.9174 0.7504", "In": "0.3326 0.0001 0.4972; 0.5003 0.4149 0.7502; 0.3313 0.5017 0.4926; 0.6671 0.6676 0.2478", "N": "0.0002 0.0027 0.1891; 0.1650 0.2505 0.1886; 0.9990 0.1650 0.4408; 0.1510 0.4114 0.4350; 0.0002 0.0011 0.6907; 0.1668 0.2506 0.6915; 0.9999 0.1669 0.9395; 0.1657 0.4169 0.9437; 0.9979 0.5009 0.1895; 0.1646 0.7501 0.1890; 0.9985 0.6647 0.4411; 0.1517 0.9123 0.4351; 0.9998 0.5000 0.6906; 0.1644 0.7523 0.6908; 0.0005 0.6659 0.9392; 0.1652 0.9166 0.9435; 0.3313 0.0015 0.1931; 0.5007 0.2458 0.1919; 0.3317 0.1805 0.4356; 0.5149 0.4114 0.4389; 0.3316 0.9977 0.7040; 0.5000 0.2351 0.6859; 0.3328 0.1673 0.9429; 0.4988 0.4157 0.9563; 0.3330 0.5008 0.1971; 0.4884 0.7571 0.1840; 0.3333 0.6833 0.4366; 0.5141 0.9123 0.4358; 0.3199 0.5072 0.6985; 0.4995 0.7504 0.6945; 0.3317 0.6671 0.9425; 0.5006 0.9182 0.9424; 0.6686 0.9996 0.1893; 0.8348 0.2475 0.1900; 0.6697 0.1636 0.4396; 0.8343 0.4142 0.4398; 0.6681 0.9973 0.6905; 0.8330 0.2494 0.6904; 0.6669 0.1665 0.9402; 0.8343 0.4153 0.9400; 0.6694 0.4874 0.1878; 0.8468 0.7573 0.1857; 0.6682 0.6661 0.4541; 0.8341 0.9152 0.4401; 0.6800 0.5055 0.6896; 0.8360 0.7520 0.6930; 0.6674 0.6666 0.9432; 0.8339 0.9180 0.9396"}}, "run_times": ["one phase's search with PET-MAD, and its r²SCAN+rVV10 relaxations in our DFT code (96 atoms): 169 s on 4 vCPUs (AMD EPYC).", "one phase's search with PET-MAD, and its r²SCAN+rVV10 relaxations in our DFT code (96 atoms): 137 s on 8 vCPUs (AMD EPYC).", "one phase's r²SCAN+rVV10 relaxations in our DFT code as a clamped film, with starts and steps from PET-MAD (96 atoms): 86 s on 8 vCPUs (AMD EPYC).", "one route's r²SCAN+rVV10 relaxations and elastic bands in our DFT code, with starts and steps from PET-MAD (96 atoms): 524 s on 8 vCPUs (AMD EPYC 9755).", "r²SCAN+rVV10 single points in our DFT code, with a search for lower electronic states and Bader charges (96 atoms): 457 s on 8 vCPUs (AMD EPYC 9755).", "the phases, bands and saddle relaxed again in r²SCAN, in our DFT code, with steps from PET-MAD (96 atoms): 641 s on 8 vCPUs (AMD EPYC 9755).", "r²SCAN single points in our DFT code, with a search for lower electronic states (96 atoms): 141 s on 8 vCPUs (AMD EPYC 9755).", "the phases, bands and saddle relaxed again in PBEsol, in our DFT code, with steps from PET-MAD (96 atoms): 513 s on 8 vCPUs (AMD EPYC 9755).", "PBEsol single points in our DFT code, with a search for lower electronic states (96 atoms): 92 s on 8 vCPUs (AMD EPYC 9755).", "the phases, bands and saddle relaxed again in LDA, in our DFT code, with steps from PET-MAD (96 atoms): 804 s on 8 vCPUs (Intel Xeon Platinum 8488C).", "LDA single points in our DFT code, with a search for lower electronic states (96 atoms): 87 s on 8 vCPUs (AMD EPYC 9755).", "HSE06 single points in our DFT code, with a search for lower electronic states (96 atoms): 29 s on one H100."]}